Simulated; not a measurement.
{"formula": "C17H15NNiO5S", "space_group": "P-1", "property": "relaxed structure and formation energy", "method": {"name": "r²SCAN+rVV10", "program": "dft", "known_error": "On molecular and organic crystals with hydrogen in our tests, none with a Hubbard U, it put 14 formation energies 0.1 eV per atom below their measured enthalpies, and made volumes 5% too small, on average. Its competing phases and elements may have used any of our builds. Put on one zero, their energies agreed within 0.13 meV per atom in nine of ten, but about one magnetic run in fifty ended in another state."}, "notes": ["The hull is built from a list of measured and predicted phases of these elements, in the same method. Most of those were relaxed by a learned potential and then loosely by DFT, which in a few left the potential's cell as it was.", "In our tests the cohesive energies of 22 transition metals missed by 0.4 eV per atom on average, and a compound carries its elements' errors in proportion.", "The formation energy leaves out zero-point energy, which matters with so much hydrogen.", "An organic compound can lie far above the hull and still keep, since its bonds change only over high barriers.", "The groups are judged by their atoms' distances, and leave out bonds to metals.", "A label such as H1 counts that element's sites, in the structure's order.", "The formation energy is relative to N₂ molecules, H₂ molecules, ferromagnetic fcc Ni, graphite, O₂ molecules and orthorhombic S₈.", "Our list of phases has no other structure of this formula, so none was compared.", "Without a U, the gap in r²SCAN+rVV10 of a compound with moments on an open d shell can be several times too narrow.", "r²SCAN+rVV10 can choose the wrong magnetic order, or give one to a crystal that really has none."], "structure": {"cell": {"a": 8.46, "b": 9.79, "c": 10.606, "alpha": 72.25, "beta": 82.23, "gamma": 72.42}, "sites": [["N", "2i", 0.089, 0.1809, 0.3843], ["H", "2i", 0.0294, 0.6233, 0.5689], ["H", "2i", 0.0458, 0.9566, 0.6365], ["H", "2i", 0.0235, 0.6524, 0.8583], ["H", "2i", 0.0726, 0.9699, 0.905], ["H", "2i", 0.1215, 0.2321, 0.9687], ["H", "2i", 0.111, 0.0708, 0.2383], ["H", "2i", 0.1678, 0.9528, 0.3992], ["H", "2i", 0.2363, 0.2841, 0.444], ["H", "2i", 0.3056, 0.4777, 0.8898], ["H", "2i", 0.3182, 0.7761, 1.0077], ["H", "2i", 0.3184, 0.0878, 0.472], ["H", "2i", 0.3247, 0.209, 0.3095], ["H", "2i", 0.373, 0.9514, 0.222], ["H", "2i", 0.4363, 0.4166, 0.1063], ["H", "2i", 0.4012, 0.1852, 0.0549], ["Ni", "2i", 0.3814, 0.582, 0.5472], ["C", "2i", -0.0019, 0.3076, 0.9525], ["C", "2i", 0.0481, 0.7161, 0.5964], ["C", "2i", 0.0749, 0.662, 0.1675], ["C", "2i", 0.0845, 0.6271, 0.9495], ["C", "2i", 0.0802, 0.0539, 0.3445], ["C", "2i", 0.1947, 0.9878, 0.88], ["C", "2i", 0.2094, 0.1216, 0.7894], ["C", "2i", 0.2345, 0.5595, 0.1875], ["C", "2i", 0.2417, 0.5267, -0.0319], ["C", "2i", 0.2516, 0.1913, 0.4031], ["C", "2i", 0.3136, 0.493, 0.0874], ["C", "2i", 0.3331, 0.8781, 0.9368], ["C", "2i", 0.3293, 0.5256, 0.3065], ["C", "2i", 0.3678, 0.1424, 0.7519], ["C", "2i", 0.4017, 0.2795, 0.6557], ["C", "2i", 0.4899, 0.8996, 0.9007], ["C", "2i", 0.5063, 0.0297, 0.8079], ["O", "2i", 0.19, 0.7237, 0.608], ["O", "2i", 0.258, 0.5845, 0.3979], ["O", "2i", 0.31, 0.4054, 0.6626], ["O", "2i", 0.4733, 0.7428, 0.4233], ["O", "2i", 0.4761, 0.442, 0.3092], ["S", "2i", 0.0274, 0.2484, 0.7106]], "relaxed_in": "r²SCAN+rVV10", "before_relaxation": {"source": "a measured one from the Crystallography Open Database", "space_group": "P-1", "cell": {"a": 8.52, "b": 10.524, "c": 11.014, "alpha": 67.24, "beta": 79.04, "gamma": 71.8}, "sites": [["N", "2i", 0.1056, 0.1759, 0.3753], ["H", "2i", 0.007, 0.6507, 0.5859], ["H", "2i", 0.0279, 0.9356, 0.6498], ["H", "2i", 0.0308, 0.6456, 0.9052], ["H", "2i", 0.0855, 0.9765, 0.8923], ["H", "2i", 0.1072, 0.2523, 0.9418], ["H", "2i", 0.1239, 0.0823, 0.2454], ["H", "2i", 0.1515, 0.9736, 0.3897], ["H", "2i", 0.2647, 0.2455, 0.4291], ["H", "2i", 0.2922, 0.4894, 0.9386], ["H", "2i", 0.3077, 0.8007, 0.9931], ["H", "2i", 0.3115, 0.0787, 0.4711], ["H", "2i", 0.344, 0.1729, 0.3235], ["H", "2i", 0.3961, 0.9455, 0.2069], ["H", "2i", 0.4126, 0.438, 0.1281], ["H", "2i", 0.4332, 0.1595, 0.055], ["Ni", "2i", 0.3738, 0.5794, 0.5508], ["C", "2i", 0.001, 0.3128, 0.9278], ["C", "2i", 0.0244, 0.7207, 0.6097], ["C", "2i", 0.0723, 0.6616, 0.1858], ["C", "2i", 0.081, 0.6248, 0.9811], ["C", "2i", 0.0867, 0.0647, 0.3369], ["C", "2i", 0.1898, 0.9934, 0.8729], ["C", "2i", 0.2076, 0.1251, 0.7839], ["C", "2i", 0.2315, 0.5674, 0.2057], ["C", "2i", 0.2369, 0.5317, 0.0004], ["C", "2i", 0.2706, 0.1675, 0.402], ["C", "2i", 0.3089, 0.5029, 0.1132], ["C", "2i", 0.3225, 0.8878, 0.933], ["C", "2i", 0.3275, 0.536, 0.3199], ["C", "2i", 0.3648, 0.148, 0.7522], ["C", "2i", 0.4029, 0.284, 0.655], ["C", "2i", 0.4766, 0.9113, 0.9038], ["C", "2i", 0.4984, 0.0399, 0.8134], ["O", "2i", 0.1675, 0.7125, 0.6255], ["O", "2i", 0.2572, 0.5904, 0.4064], ["O", "2i", 0.3145, 0.4002, 0.6637], ["O", "2i", 0.4714, 0.7322, 0.4242], ["O", "2i", 0.4743, 0.4593, 0.32], ["S", "2i", 0.03, 0.249, 0.7012]]}}, "values": {"formation_energy_eV_per_atom": -0.275, "energy_above_hull_meV_per_atom": 205, "cohesive_energy_eV_per_atom": 5.1, "band_gap_eV": 1.9, "gap_is_direct": true, "least_direct_gap_eV": 1.9, "density_g_per_cm3": 1.68, "volume_Å3_per_atom": 9.96, "magnetic_order": "antiferromagnetic", "kind_of_order_is_decided_in_this_method": true, "net_moment_μB_per_formula_unit": 0.0, "covalent_groups_of_non_metals_per_formula_unit": {"C3H7NO": 1, "C14H8O4S": 1}, "dimensions_of_bonding": 1, "is_polar": false, "nearest_neighbours_Å": {"H–C": 1.08, "C–O": 1.25, "N–C": 1.33, "C–C": 1.38, "C–S": 1.77, "Ni–O": 1.97}, "neighbours": {"N": "3 C (1 at 1.33 and 2 at 1.45 Å)", "H1, H2, H3, H4, H5, H6, H7, H8, H9, H10, H11, H12, H13, H14 and H15": "1 C at 1.08 to 1.09 Å", "Ni": "5 O (1 at 1.97, 1 at 1.98 and 3 at 2.00 Å) and 1 Ni at 2.47 Å [NiO₅ square pyramid]", "C1, C4, C6, C9, C11, C12, C16 and C17": "1 H at 1.08 to 1.09 Å and 2 C at 1.38 to 1.40 Å (C–C–C 118 to 122°)", "C2": "1 H at 1.09 Å, 1 O at 1.25 Å and 1 N at 1.33 Å (O–C–N 123°)", "C3 and C7": "2 C at 1.40 to 1.42 Å (118 to 119° apart) and 1 S at 1.77 to 1.78 Å", "C5 and C10": "3 H at 1.09 Å and 1 N at 1.45 Å", "C8 and C14": "3 C at 1.40 to 1.50 Å", "C13 and C15": "2 O at 1.26 to 1.27 Å (124 to 126° apart) and 1 C at 1.48 to 1.50 Å", "O1, O2, O3, O4 and O5": "1 C at 1.25 to 1.27 Å and 1 Ni at 1.97 to 2.00 Å (C–O–Ni 116 to 125°)", "S": "2 C at 1.77 and 1.78 Å (103° apart)"}, "lowest_mixture_of_other_formulas": [{"formula": "C", "share_of_atoms": 0.412}, {"formula": "H2O", "space_group": "R-3", "share_of_atoms": 0.3, "formation_energy_eV_per_atom": -1.067, "structure_is_from": "the Materials Project"}, {"formula": "NH3·H2O", "space_group": "Pbca", "share_of_atoms": 0.175, "formation_energy_eV_per_atom": -0.675}, {"formula": "CH4", "space_group": "I-43m", "share_of_atoms": 0.062, "formation_energy_eV_per_atom": -0.258, "structure_is_from": "the Materials Project"}, {"formula": "NiS", "space_group": "P6_3/mmc", "share_of_atoms": 0.05, "formation_energy_eV_per_atom": -0.506}], "energy_above_that_mixture_meV_per_atom": 205}, "measured": ["Measured at 298 K: a = 8.520 Å, b = 10.524 Å, c = 11.014 Å, α = 67.24°, β = 79.04° and γ = 71.80° (Xie, Acta Crystallographica E, 2010; COD 2225422). The relaxed volume is 7.6% smaller. In the measured cell, the relaxed fractional coordinates put the farthest atom 0.58 Å from its measured place."], "notes_on_the_results": {"notes": ["DFT reaches this structure both by itself and after a learned potential has taken the relaxation's first steps. No distortion of lower symmetry was looked for, except any that an order of spins or orbitals brings, so the crystal may be unstable against one.", "Its volume ends 8% smaller and its cell's b ends 7% shorter than in the measured structure from which it began. The calculation leaves out thermal and zero-point expansion.", "The strongest bonds, judged by their lengths, form chains, and the shortest contact between those is H–H at 2.18 Å. Between atoms other than H it is C–C at 3.08 Å.", "The band gap is direct, at Γ."]}, "run_times": {"relaxation_and_ground_state": ["The learned potential PET-OMat, first guess at the structure, which DFT may not use (80 atoms): 76 s on 4 vCPUs (AMD EPYC).", "r²SCAN+rVV10 single point, 38 runs: from 10 s (80 atoms, 8 k-points, light settings) to 60 s (160 atoms, 18 k-points, spin-polarised, light settings) on 16 vCPUs, summing to 20 min.", "r²SCAN+rVV10 relaxation, 9 runs (spin-polarised): from 22 s (80 atoms, 12 k-points, 2 steps) to 3.0 min (160 atoms, 8 k-points, 15 steps) on 16 vCPUs (AMD EPYC), summing to 13 min.", "r²SCAN+rVV10 single point with band energies, 2 runs (80 atoms, 60 k-points, spin-polarised): 1.7 min (bands at 16 k-points) and 2.9 min (bands at 94 k-points) on 16 vCPUs (AMD EPYC).", "Together these used 10 vCPU-hours."]}}